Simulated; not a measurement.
{"formula": "AlF3", "space_group": "R-3c", "property": "surface energy and band edges", "of": {"face": "(1 0 -1 0)", "termination": "F, with AlF at 0.34 Å beneath it as cut"}, "method": {"name": "r²SCAN on a slab, with HSE06 for the band edges that are marked so", "program": "dft", "known_error": "In our tests on ten faces, ionisation energies were on average 0.4 eV off in HSE06 and 0.8 in r²SCAN, and up to 1.1 and 1.7 too low (MgO), and seven faces' affinities 0.3 and 0.4 eV off on average, and up to 0.9 and 1.2; the surface energy is untested."}, "notes": ["The band edges are the crystal's own, and leave out the face's states in the gap.", "The cut breaks 13.1 Al–F (1.80 Å) bonds per nm², for the two new faces together.", "The slab is bare and stoichiometric. A learned potential (PET-OMat) chose its cut and starting positions, from which r²SCAN relaxed it, with its middle held. A reconstruction may have been missed.", "The remaining notes are on the crystal's structure and ground state.", "The gap of a halide in r²SCAN is typically 25 to 35% too narrow, by our tests."], "caution": "Some of these results are doubtful; see the notes after them.", "structure": {"cell": {"a": 4.883, "c": 12.482}, "sites": [["Al", "6b", 0, 0, 0], ["F", "18e", 0.4134, 0, 0.25]], "relaxed_in": "r²SCAN", "starting_structure": "a measured one from the Crystallography Open Database", "slab": {"atoms": 96, "thickness_A": 16.9, "surface_cell": {"a": 4.88, "b": 12.48, "gamma": 90.0}}}, "values": {"surface_energy_J_per_m2": 1.09, "ionisation_energy_eV": 11.93, "electron_affinity_eV": 2.84, "ionisation_energy_hse06_eV": 13.12, "electron_affinity_hse06_eV": 2.6, "gap_at_face_eV": 7.28, "filled_surface_states_above_valence_top_eV": 1.64, "empty_surface_states_below_conduction_bottom_eV": 0.16, "tensile_surface_stress_averaged_over_directions_N_per_m": -0.5, "outer_atoms_move_out_from_slab_middle_A": {"F": 0.88}}, "ground_state": {"method": "r²SCAN", "program": "dft", "energy_above_hull_meV_per_atom": 0, "magnetic_order": "none"}, "notes_on_the_results": {"notes": ["Relaxing moves F atoms by up to 1.5 Å, so the values are of a face that has rearranged, and may no longer end as it was cut.", "The gap is wider than any in our tests, so the band edges may be off by more than in those."]}, "run_times": {"this_property": ["The learned potential PET-OMat, first guess at the structure, which DFT may not use (8 atoms): 12 s on 4 vCPUs (AMD EPYC).", "The learned potential PET-OMat, screening and relaxations of candidate slabs, 3 runs (at most 128 atoms): from 1.9 min (1 face) to 11 min (13 faces) on 16 vCPUs (AMD EPYC), summing to 15 min.", "r²SCAN relaxation in a fixed cell, 6 runs (cell with vacuum): from 60 s (40 atoms, 12 k-points, 7 steps) to 8.1 min (80 atoms, 8 k-points, 7 steps) on 16 vCPUs, summing to 18 min.", "r²SCAN single point, 6 runs (cell with vacuum): from 11 s (40 atoms, 15 k-points) to 67 s (80 atoms, 15 k-points) on 16 vCPUs, summing to 3.4 min.", "r²SCAN single point, 6 runs: from 6 s (16 atoms, 90 k-points) to 77 s (64 atoms, 3 k-points, cell with vacuum) on 4 vCPUs, summing to 3.4 min.", "r²SCAN single point with band energies, 3 runs (cell with vacuum): from 57 s (56 atoms, 15 k-points, bands at 22 k-points) to 2.8 min (80 atoms, 15 k-points, bands at 22 k-points) on 16 vCPUs (AMD EPYC), summing to 5.3 min.", "r²SCAN single point with band energies, 2 runs (8 atoms, bands at 1 k-point): 4 s (4×4×4 k-mesh) and 4 s (108 k-points) on 4 vCPUs (Intel Xeon).", "HSE06 single point with band energies (8 atoms, 4×4×4 k-mesh, bands at 1 k-point): 9 s on 16 vCPUs (AMD EPYC).", "HSE06 single point, 3 runs (cell with vacuum): from 3.1 min (40 atoms, 6 k-points) to 8.9 min (64 atoms, 3 k-points) on 16 vCPUs (Intel Xeon), summing to 21 min.", "Together these used 17 vCPU-hours.", "These runs were for 3 cuts of its faces together."]}}